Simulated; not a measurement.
{"formula": "Ca2LaCuSe4", "space_group": "Cmcm", "property": "relaxed structure and formation energy", "method": {"name": "r²SCAN+rVV10", "program": "dft", "known_error": "On compounds with a large volume per atom in our tests, it missed measured formation enthalpies by 0.06 eV per atom and volumes by 1.7% on average. Its competing phases and elements may have used any of our builds. Put on one zero, their energies agreed within 0.13 meV per atom in nine of ten, but about one magnetic run in fifty ended in another state."}, "notes": ["A learned potential took the relaxation's first steps, and DFT finished it. No distortion of lower symmetry was looked for, except any that an order of spins or orbitals brings, so the crystal may be unstable against one.", "The hull is built from a list of measured and predicted phases of these elements, in the same method. Most of those were relaxed by a learned potential and then loosely by DFT, which in a few left the potential's cell as it was.", "In our tests the cohesive energies of 22 transition metals missed by 0.4 eV per atom on average, and a compound carries its elements' errors in proportion.", "A label such as Se1 counts that element's sites, in the structure's order.", "Our list of phases has no other structure of this formula, so none was compared.", "r²SCAN+rVV10 puts Cu's and Ag's filled d levels too high, so such a compound's gap is typically 0.6 to 1.1 eV too narrow, and can close."], "values": {"formation_energy_eV_per_atom": -1.905, "energy_above_hull_meV_per_atom": 37, "cohesive_energy_eV_per_atom": 4.86, "band_gap_eV": 1.21, "gap_is_direct": false, "least_direct_gap_eV": 1.51, "density_g_per_cm3": 5.06, "volume_Å3_per_atom": 24.53, "magnetic_order": "none", "dimensions_of_bonding": 3, "is_polar": false, "nearest_neighbours_Å": {"Cu–Se": 2.44, "Ca–Se": 2.84, "La–Se": 3.02}, "neighbours": {"Ca": "6 Se (2 at 2.84, 2 at 2.91 and 2 at 2.98 Å) [CaSe₆ octahedron]", "La": "8 Se (2 at 3.02, 4 at 3.08 and 2 at 3.88 Å) and 3 Cu (1 at 3.59 and 2 at 3.74 Å) [1 more Se at 4.49 Å]", "Cu": "4 Se (2 at 2.44 and 2 at 2.47 Å) [CuSe₄ tetrahedron, angles 94 to 113°]", "Se1": "4 Ca at 2.84 Å and 2 La at 3.88 Å", "Se2": "2 Cu at 2.47 Å (113° apart), 2 Ca at 2.91 Å and 2 La at 3.02 Å", "Se3": "1 Cu at 2.44 Å, 3 Ca (1 at 2.91 and 2 at 2.98 Å) and 2 La at 3.08 Å"}, "shortest_distances_of_other_pairs_Å": {"Ca–Cu": 3.4, "Ca–Ca": 3.93}, "lowest_mixture_of_other_formulas": [{"formula": "CaSe", "space_group": "Fm-3m", "share_of_atoms": 0.5, "formation_energy_eV_per_atom": -2.337, "structure_is_from": "the Materials Project"}, {"formula": "LaCuSe2", "space_group": "P2_1/c", "share_of_atoms": 0.5, "formation_energy_eV_per_atom": -1.548, "structure_is_from": "the Materials Project"}], "energy_above_that_mixture_meV_per_atom": 37}, "structure": {"cell": {"a": 4.103, "b": 13.42, "c": 14.256}, "sites": [["Ca", "8f", 0, 0.3685, 0.0605], ["La", "4c", 0, 0.1148, 0.25], ["Cu", "4c", 0, 0.8475, 0.25], ["Se", "4a", 0, 0, 0], ["Se", "4c", 0, 0.4493, 0.25], ["Se", "8f", 0, 0.2771, 0.625]], "relaxed_in": "r²SCAN+rVV10", "before_relaxation": {"source": "a calculated one from the Alexandria database", "space_group": "Cmcm", "cell": {"a": 4.131, "b": 13.519, "c": 14.457}, "sites": [["Ca", "8f", 0, 0.369, 0.0611], ["La", "4c", 0, 0.116, 0.25], ["Cu", "4c", 0, 0.8474, 0.25], ["Se", "4a", 0, 0, 0], ["Se", "4c", 0, 0.4509, 0.25], ["Se", "8f", 0, 0.278, 0.6255]]}}, "notes_on_the_results": {"notes": ["Through its 6 Se, Ca shares edges with 5 Ca, 5 La and 2 Cu, and corners with 3 Ca (Ca–Se–Ca 136 to 180°), 2 La and 1 Cu. Through its 8 Se, La shares faces with 2 La, edges with 10 Ca and 3 Cu, and corners with 4 Ca, 2 La and 2 Cu. Through its 4 Se, Cu shares edges with 4 Ca and 3 La, and corners with 2 Ca, 2 La and 2 Cu (Cu–Se–Cu 113°).", "The formation energy is relative to fcc Ca, double hcp La, fcc Cu and trigonal Se.", "No moments survive from a start with parallel spins.", "The band gap is indirect, from Γ to the zone-boundary point k = (0, 1, 0). The least direct gap lies at the zone-boundary point k = (0, 1, 0). Here k is in the reciprocal axes of the conventional cell."]}, "run_times": {"relaxation_and_ground_state": ["The learned potential PET-MAD, first guess at the structure, which DFT may not use (16 atoms): 12 s on 4 vCPUs (AMD EPYC).", "r²SCAN+rVV10 single point, 2 runs (16 atoms): 25 s (24 k-points, spin-polarised) and 29 s (96 k-points) on 4 vCPUs (AMD EPYC).", "r²SCAN+rVV10 relaxation (16 atoms, 24 k-points, 5 steps): 15 s on 16 vCPUs (AMD EPYC).", "r²SCAN+rVV10 single point with band energies (16 atoms, 24 k-points, bands at 60 k-points): 18 s on 16 vCPUs (AMD EPYC).", "r²SCAN+rVV10 single point with band energies (16 atoms, 24 k-points, bands at 10 k-points): 18 s on 4 vCPUs (AMD EPYC).", "Together these used 14 vCPU-minutes."]}}